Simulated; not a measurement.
{"formula": "La2Pd6Cu", "space_group": "C2/m", "property": "plasma frequency and Fermi velocity", "method": {"name": "r²SCAN", "program": "The DFT code and BoltzTraP2 26.3.1", "known_error": "In our tests on 28 metals, its plasma frequencies missed the measured ones by 13% in the median and were mostly too high, most of all in the magnets Fe and FeSn, at 1.7 and 2.6 times the measured."}, "notes": ["BoltzTraP2 interpolated the bands from 355 irreducible k-points. The sums over the Fermi surface are at 300 K, without spin–orbit coupling. The plasma frequency is Drude's, unscreened. All electrons are taken to have one mean free path λ, which isn't calculated. Correlations that make electrons heavier are left out."], "values": {"plasma_frequency_eV": 3.05, "rms_fermi_velocity_1e5_m_per_s": 4.89, "resistivity_times_mean_free_path_1e-16_ohm_m2": 27.3, "lowest_plasma_frequency_eV": 2.61, "highest_plasma_frequency_eV": 3.61, "resistivity_times_mean_free_path_along_best_axis_1e-16_ohm_m2": 18.9, "resistivity_times_mean_free_path_along_worst_axis_1e-16_ohm_m2": 38.2}, "structure": {"cell": {"a": 9.789, "b": 5.685, "c": 6.252, "beta": 104.15}, "sites": [["La", "4i", 0.3596, 0, 0.1707], ["Pd", "4i", 0.1201, 0, 0.688], ["Pd", "8j", 0.1335, 0.2559, 0.3175], ["Cu", "2a", 0, 0, 0]], "relaxed_in": "r²SCAN", "starting_structure": "a calculated one from the Alexandria database"}, "ground_state": {"method": "r²SCAN", "program": "dft", "energy_above_hull_meV_per_atom": 57, "magnetic_order": "none"}, "notes_on_the_results": {"notes": ["The plasma frequency is 3.61 eV at 6° from [101], 2.85 at 20° from [10−1] and 2.61 along b, with a root mean square of 3.05. On their own k-mesh, these sums have 0.28 states per eV and atom at the Fermi level.", "The resistivity times λ is 18.9 × 10⁻¹⁶ Ω m² at 12° from [101], 32.6 at 14° from [10−1] and 38.2 along b, with a harmonic mean of 27.3."]}, "run_times": {"this_property": ["r²SCAN single point with band energies, 3 runs (9 atoms, 294 k-points): from 26 s (bands at 129 k-points) to 32 s (bands at 320 k-points) on 16 vCPUs (Intel Xeon), summing to 90 s.", "BoltzTraP2, band interpolation and Boltzmann transport, 2 runs (9 atoms, 6 bands): 3 s (129 irreducible k-points) and 4 s (355 irreducible k-points) on 4 vCPUs (Intel Xeon).", "Together these used 24 vCPU-minutes."]}}